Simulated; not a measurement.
{"material": "Hf0.5Zr0.5O2 with Ca on 3.12% of the cation sites and compensating vacancies on 1.56% of the O sites, as a (001) film at -2% biaxial strain", "wanted": "its permittivity, stiffness and piezoelectric constants", "series": ["Hf0.5Zr0.5O2 with 1 X on cation sites and 1 anion vacancy, in a cell of 32 formula units, as a (001) film at -2% strain: the element X changes", "Hf0.5Zr0.5O2 with 1 Ca on cation sites and 1 anion vacancy, in a cell of 32 formula units, as a (001) film: the strain changes", "Fluorite oxides with 1 Ca on cation sites and 1 anion vacancy, in a cell of 32 formula units, as a (001) film at -2% strain: the host changes", "Hf0.5Zr0.5O2 with n Ca on cation sites and n anion vacancies, in a cell of 32 formula units, as a (001) film at -2% strain: the number n changes"], "method": "Plane-wave PAW DFT in our DFT code, at 0 K, in a neutral periodic cell of 32 formula units, Zr16Hf15CaO63, with a smooth cutoff centred at 570 eV (510 in HSE06). Structures were searched with the learned potential PET-MAD, and relaxed on the forces of r²SCAN+rVV10. The cations are in one fixed quasi-random arrangement. Vacancies and guest anions are on the lowest sites that a search of each stress-free phase found. The search for the tetragonal phase leans against forms in which Hf and Zr lose their eighth bond, so such a form can lie lower. The film is a bulk cell with no surfaces, whose plane is held at this strain from the same composition's stress-free polar phase (positive is tensile). It can stretch and shear out of that plane. The other phases are clamped to that plane, each in the lowest of the orientations that fit it best. One that wasn't found may last in an orientation that fits less well. Values in r²SCAN, PBEsol and LDA are each relaxed again in that functional, on its own lattice. Gaps are between the last filled and the first empty level on four k-points that include Γ, after a search for lower electronic states, and HSE06's are on the r²SCAN+rVV10 structures. Optical permittivities and Born charges are by perturbation theory, on k-points that our DFT code refines. The ions' harmonic response, the stiffness and the Berry phases are by finite differences on the k-point (¼, ¼, ¼).", "definitions": "Permittivities are relative and at fixed strain, stiffnesses are at fixed field, and piezoelectric constants are the proper ones. All are those of one domain, with no part from moving walls, hopping defects or a change of phase. Axes 1, 2 and 3 are x, y and z, which lie along or near each cell's a, b and c. In the polar phase a is the long axis, and c points along the polarisation as counted from the fluorite structure. The tetragonal phase has a cell like the fluorite's, and its fourfold axis is that of its largest shift, which is usually a. d33f is along the normal of the film, with the plane across it clamped. A mean is a third of the trace. Stiffnesses are the slopes of the stress in the strained state, and C13 is that of σ3. The effective polar frequency is that at which one vibration with all the Born charges' strength would give the ions' part of the permittivity. The shifts are means along axis 3, for a field or a strain along it, and linearity is tested only there. Coordinations are Hoppe's effective ones.", "known_errors": ["Mean errors of r²SCAN+rVV10 against measurements at room temperature, with marks that were set beforehand: monoclinic and polar fluorites' static permittivity, 17% on 4 values (mark 25%); bulk yttria-stabilised zirconia's static permittivity, 21% on 4 values (mark 20%) and 44% on 1 change with doping, which misses; doped tetragonal and cubic films' static permittivity, 41% on 6 values (mark 25%), which misses; yttria-stabilised zirconia's optical permittivity, 9% on 1 value (mark 10%).", "For HfO2 and its alloys alone, the sizes were off by these amounts: static permittivity −31 to +145% (8 values).", "For ZrO2 and its alloys alone, the sizes were off by these amounts: static permittivity −11 to +27% (6 values); optical permittivity +9% (1 value).", "Laboratories differ by up to about half on these permittivities. Stiffnesses, piezoelectric constants, strained films and uncompensated vacancies weren't checked against measurements.", "Against denser k-meshes, in one or two doped cells, the semilocal permittivities, stiffnesses and e33 moved by 0.2% at most, and the shears' e by under 2%, but the one k-point splits tetragonal HfO2's two equal principal values by up to 6%.", "In 16 polar cells VASP, along our DFT code's patterns of shifts, differed on average by 2.9% in the ions' part of ε33, 3.7% in e33 and 0.6% in C33.", "In 3 doped hafnias, the standard deviation between two or three quasi-random arrangements was 0 to 2% in the monoclinic phase's mean static permittivity, 1 to 5% in the polar one's, 18 to 39% in the tetragonal one's and 7 to 43% in e33.", "In 5 doped zirconias, the standard deviation between two or three quasi-random arrangements was 0 to 1% in the monoclinic phase's mean static permittivity, 1 to 10% in the polar one's, 2 to 7% in the tetragonal one's and 3 to 32% in e33."], "doubts": ["Some of these results are doubtful; see the notes after them."], "phases": {"polar orthorhombic (Pca2₁)": {"mean_static_permittivity": {"r²SCAN+rVV10": 21.7, "r²SCAN": 22.1, "PBEsol": 22.9, "LDA": 22.0}, "static_permittivity_normal_to_the_film": {"r²SCAN+rVV10": 24.3, "r²SCAN": 24.6, "PBEsol": 25.1, "LDA": 24.5}, "static_permittivity_11_22_33": {"r²SCAN+rVV10": [18.7, 22.0, 24.3], "r²SCAN": [19.2, 22.6, 24.6], "PBEsol": [19.8, 23.7, 25.1], "LDA": [18.9, 22.7, 24.5]}, "mean_optical_permittivity": {"r²SCAN+rVV10": 4.85, "r²SCAN": 4.82, "PBEsol": 5.27, "LDA": 5.27}, "e33_C_per_m2": {"r²SCAN+rVV10": -0.81, "r²SCAN": -0.58, "PBEsol": -0.71, "LDA": -0.96}, "e31_C_per_m2": {"r²SCAN+rVV10": -0.51, "r²SCAN": -0.64, "PBEsol": -0.47, "LDA": -0.15}, "e32_C_per_m2": {"r²SCAN+rVV10": -1.75, "r²SCAN": -1.66, "PBEsol": -1.64, "LDA": -1.73}, "e15_C_per_m2": {"r²SCAN+rVV10": 0.01, "r²SCAN": -0.02, "PBEsol": 0.01, "LDA": 0.09}, "e24_C_per_m2": {"r²SCAN+rVV10": 0.78, "r²SCAN": 0.77, "PBEsol": 0.82, "LDA": 0.87}, "d33f_pm_per_V": {"r²SCAN+rVV10": -1.96, "r²SCAN": -1.4, "PBEsol": -1.77, "LDA": -2.28}, "C11_C22_C33_GPa": {"r²SCAN+rVV10": [439, 393, 416], "r²SCAN": [428, 395, 418], "PBEsol": [421, 379, 402], "LDA": [444, 396, 422]}, "C23_C13_C12_GPa": {"r²SCAN+rVV10": [148, 144, 200], "r²SCAN": [149, 137, 192], "PBEsol": [146, 142, 194], "LDA": [155, 159, 214]}, "C44_C55_C66_GPa": {"r²SCAN+rVV10": [91, 95, 137], "r²SCAN": [90, 91, 133], "PBEsol": [84, 89, 129], "LDA": [88, 95, 136]}, "gap_eV": {"r²SCAN+rVV10": 4.03, "r²SCAN": 4.09, "PBEsol": 3.61, "LDA": 3.58, "HSE06": 5.18}, "lattice_constants_A": {"r²SCAN+rVV10": [5.148, 4.944, 5.153], "r²SCAN": [5.164, 4.954, 5.166], "PBEsol": [5.14, 4.938, 5.148], "LDA": [5.095, 4.901, 5.109]}, "what_explains_them_in_r²SCAN+rVV10": {"angles_deg": [89.8, 90.2, 90.0], "volume_per_cation_site_A3": 32.79, "density_g_per_cm3": 8.206, "by_element": {"Ca": {"coordination": 5.9, "bond_A": 2.277, "bader_charge_e": 1.57, "mean_born_charge_e": 2.56, "shift_against_O_pm_per_MV_per_cm": 0.97, "shift_against_O_pm_per_percent_of_strain": -1.57}, "Hf": {"coordination": 6.7, "bond_A": 2.113, "bader_charge_e": 2.72, "mean_born_charge_e": 5.22, "shift_against_O_pm_per_MV_per_cm": 0.76, "shift_against_O_pm_per_percent_of_strain": -0.74}, "Zr": {"coordination": 6.7, "bond_A": 2.128, "bader_charge_e": 2.68, "mean_born_charge_e": 5.31, "shift_against_O_pm_per_MV_per_cm": 0.83, "shift_against_O_pm_per_percent_of_strain": -0.77}, "O": {"coordination": 3.4, "bond_A": 2.121, "bader_charge_e": -1.35, "mean_born_charge_e": -2.63}}, "mean_stress_in_the_plane_GPa": -9.7, "anions'_mean_polar_shift_A": 0.288, "vacancies'_and_guest_anions'_sites": [{"what": "anion vacancy", "bonded_sites": ["Ca", "Hf", "Zr"], "nearest_dopant_A": 2.0}], "effective_polar_frequency_per_cm": 321, "ions'_part_of_the_permittivity_33": {"linear": 19.5, "between fields of ±1 MV/cm": 19.5}, "with_the_ions_clamped": {"e33_C_per_m2": 0.64, "C33_GPa": 448}, "ions'_part_of_e33_C_per_m2": {"linear": -1.45, "between strains of ±0.5%": -1.45}}}, "tetragonal (P4₂/nmc)": {"orientation": "It has its fourfold axis along the film's normal.", "mean_static_permittivity": {"r²SCAN+rVV10": 51.7, "r²SCAN": 57.1, "PBEsol": 56.8, "LDA": 41.8}, "static_permittivity_normal_to_the_film": {"r²SCAN+rVV10": 19.2, "r²SCAN": 19.4, "PBEsol": 20.5, "LDA": 20.3}, "static_permittivity's_principal_values": {"r²SCAN+rVV10": [19.0, 53.6, 82.6], "r²SCAN": [19.2, 57.8, 94.4], "PBEsol": [20.3, 58.0, 92.0], "LDA": [20.2, 45.1, 60.0]}, "mean_optical_permittivity": {"r²SCAN+rVV10": 4.88, "r²SCAN": 4.85, "PBEsol": 5.32, "LDA": 5.35}, "gap_eV": {"r²SCAN+rVV10": 4.41, "r²SCAN": 4.47, "PBEsol": 3.96, "LDA": 3.92, "HSE06": 5.56}, "lattice_constants_A": {"r²SCAN+rVV10": [5.148, 4.944, 5.201], "r²SCAN": [5.164, 4.954, 5.226], "PBEsol": [5.14, 4.938, 5.186], "LDA": [5.095, 4.901, 5.12]}, "share_of_Hf_and_Zr_with_eight_bonds_of_those_that_vacancies_allow": {"r²SCAN+rVV10": 1.0, "r²SCAN": 0.96, "PBEsol": 1.0, "LDA": 1.0}, "what_explains_them_in_r²SCAN+rVV10": {"angles_deg": [90.2, 89.8, 90.0], "volume_per_cation_site_A3": 33.09, "density_g_per_cm3": 8.131, "by_element": {"Ca": {"coordination": 6.7, "bond_A": 2.312, "bader_charge_e": 1.58, "mean_born_charge_e": 2.54, "shift_against_O_pm_per_MV_per_cm": 0.66}, "Hf": {"coordination": 6.5, "bond_A": 2.128, "bader_charge_e": 2.73, "mean_born_charge_e": 5.27, "shift_against_O_pm_per_MV_per_cm": 0.56}, "Zr": {"coordination": 6.6, "bond_A": 2.147, "bader_charge_e": 2.69, "mean_born_charge_e": 5.39, "shift_against_O_pm_per_MV_per_cm": 0.54}, "O": {"coordination": 3.3, "bond_A": 2.141, "bader_charge_e": -1.36, "mean_born_charge_e": -2.66}}, "mean_stress_in_the_plane_GPa": -3.4, "anions'_mean_tetragonal_shift_along_a_b_c_A": [0.01, 0.01, 0.25], "vacancies'_and_guest_anions'_sites": [{"what": "anion vacancy", "bonded_sites": ["Ca", "Hf", "Hf", "Zr"], "nearest_dopant_A": 2.1}], "effective_polar_frequency_per_cm": 192, "ions'_part_of_the_permittivity_33": {"linear": 14.5, "between fields of ±1 MV/cm": 14.5}}}, "monoclinic (P2₁/c)": {"orientation": "It has its long axis (when stress-free) along the film's normal and its twofold axis in the film's plane.", "mean_static_permittivity": {"r²SCAN+rVV10": 17.5, "r²SCAN": 17.8, "PBEsol": 18.3, "LDA": 17.4}, "static_permittivity_normal_to_the_film": {"r²SCAN+rVV10": 15.1, "r²SCAN": 15.4, "PBEsol": 15.7, "LDA": 14.9}, "static_permittivity's_principal_values": {"r²SCAN+rVV10": [14.8, 18.4, 19.2], "r²SCAN": [15.0, 18.9, 19.5], "PBEsol": [15.4, 19.3, 20.2], "LDA": [14.7, 18.3, 19.3]}, "mean_optical_permittivity": {"r²SCAN+rVV10": 4.71, "r²SCAN": 4.67, "PBEsol": 5.1, "LDA": 5.11}, "gap_eV": {"r²SCAN+rVV10": 4.18, "r²SCAN": 4.29, "PBEsol": 3.77, "LDA": 3.7, "HSE06": 5.33}, "lattice_constants_A": {"r²SCAN+rVV10": [5.148, 4.944, 5.363], "r²SCAN": [5.164, 4.954, 5.393], "PBEsol": [5.14, 4.938, 5.372], "LDA": [5.095, 4.901, 5.323]}, "what_explains_them_in_r²SCAN+rVV10": {"angles_deg": [97.9, 90.0, 90.0], "volume_per_cation_site_A3": 33.8, "density_g_per_cm3": 7.961, "by_element": {"Ca": {"coordination": 5.8, "bond_A": 2.251, "bader_charge_e": 1.56, "mean_born_charge_e": 2.57, "shift_against_O_pm_per_MV_per_cm": 0.46}, "Hf": {"coordination": 6.6, "bond_A": 2.106, "bader_charge_e": 2.71, "mean_born_charge_e": 5.16, "shift_against_O_pm_per_MV_per_cm": 0.41}, "Zr": {"coordination": 6.5, "bond_A": 2.119, "bader_charge_e": 2.67, "mean_born_charge_e": 5.24, "shift_against_O_pm_per_MV_per_cm": 0.43}, "O": {"coordination": 3.4, "bond_A": 2.115, "bader_charge_e": -1.35, "mean_born_charge_e": -2.6}}, "mean_stress_in_the_plane_GPa": -9.7, "vacancies'_and_guest_anions'_sites": [{"what": "anion vacancy", "bonded_sites": ["Ca", "Hf", "Zr"], "nearest_dopant_A": 2.0}], "effective_polar_frequency_per_cm": 364, "ions'_part_of_the_permittivity_33": {"linear": 10.6, "between fields of ±1 MV/cm": 10.6}}}}, "changes": {"from": "Hf0.5Zr0.5O2 with Ca on 3.12% of the cation sites and compensating vacancies on 1.56% of the O sites, as a (001) film at 0% biaxial strain", "the polar phase's static permittivity normal to the film": {"r²SCAN+rVV10": -0.4, "r²SCAN": -0.8, "PBEsol": -0.5, "LDA": 0.3, "methods_agree_on_the_sign": "no"}, "the polar phase's e33, in C/m²": {"r²SCAN+rVV10": 0.57, "r²SCAN": 0.63, "PBEsol": 0.57, "LDA": 0.52, "methods_agree_on_the_sign": "yes"}, "the polar phase's d33 with its plane clamped, in pm/V": {"r²SCAN+rVV10": 1.63, "r²SCAN": 1.74, "PBEsol": 1.71, "LDA": 1.58, "methods_agree_on_the_sign": "yes"}, "the monoclinic phase's static permittivity normal to the film, with its long axis (when stress-free) along the film's normal and its twofold axis in the film's plane": {"r²SCAN+rVV10": -0.4, "r²SCAN": -0.5, "PBEsol": -0.5, "LDA": -0.3, "methods_agree_on_the_sign": "yes"}}, "r²SCAN+rVV10_structure_of_the_polar_phase": {"cell_A": [[10.296, 0.0, 0.0], [0.0, 9.888, 0.0], [-0.033, 0.028, 10.306]], "fractional_positions": {"Ca": "0.9898 0.9952 0.9931", "Hf": "0.9815 0.9887 0.5034; 0.0153 0.7608 0.2513; 0.9816 0.4930 0.5022; 0.0158 0.2595 0.7455; 0.7323 0.7595 0.5006; 0.7301 0.2578 0.5003; 0.5173 0.7588 0.7502; 0.5162 0.7604 0.2507; 0.4886 0.4944 0.9984; 0.4824 0.4908 0.4978; 0.5184 0.2591 0.7486; 0.2632 0.9869 0.2529; 0.2316 0.7594 0.0017; 0.2316 0.7594 0.5006; 0.2514 0.2630 0.9881", "Zr": "0.0141 0.7593 0.7523; 0.9860 0.4857 0.9987; 0.0091 0.2640 0.2663; 0.7662 0.9890 0.7489; 0.7686 0.9888 0.2502; 0.7373 0.7619 0.0018; 0.7655 0.4894 0.7511; 0.7651 0.4935 0.2488; 0.7335 0.2567 0.0022; 0.4817 0.9884 0.0010; 0.4823 0.9883 0.5011; 0.5152 0.2585 0.2505; 0.2633 0.9857 0.7537; 0.2661 0.4942 0.7460; 0.2641 0.4923 0.2443; 0.2351 0.2575 0.4979", "O": "0.8665 0.8495 0.8713; 0.8789 0.8499 0.6233; 0.8700 0.8517 0.3782; 0.8749 0.8428 0.1314; 0.9362 0.5825 0.8181; 0.8148 0.5879 0.5678; 0.9343 0.5873 0.3201; 0.8147 0.5826 0.0619; 0.8717 0.3453 0.8754; 0.8792 0.3517 0.6241; 0.8655 0.3546 0.3792; 0.8861 0.3530 0.1283; 0.9323 0.0871 0.7917; 0.8101 0.0837 0.5578; 0.9379 0.0856 0.3197; 0.8211 0.0992 0.0811; 0.6160 0.8962 0.8763; 0.6289 0.8940 0.6248; 0.6176 0.8951 0.3757; 0.6289 0.8991 0.1258; 0.6843 0.6611 0.8160; 0.5641 0.6605 0.5668; 0.6838 0.6624 0.3189; 0.5659 0.6622 0.0715; 0.6190 0.3967 0.8738; 0.6297 0.3957 0.6240; 0.6171 0.3968 0.3752; 0.6327 0.3956 0.1241; 0.6811 0.1593 0.8205; 0.5635 0.1599 0.5711; 0.6834 0.1618 0.3198; 0.5599 0.1610 0.0675; 0.3703 0.8495 0.8765; 0.3786 0.8506 0.6268; 0.3681 0.8502 0.3759; 0.3803 0.8526 0.1260; 0.4362 0.5888 0.8174; 0.3156 0.5878 0.5654; 0.4332 0.5869 0.3141; 0.3147 0.5835 0.0631; 0.3742 0.3561 0.8688; 0.3825 0.3517 0.6213; 0.3658 0.3546 0.3702; 0.3865 0.3553 0.1194; 0.4263 0.0938 0.8236; 0.3130 0.0867 0.5705; 0.4317 0.0873 0.3189; 0.2977 0.0869 0.0703; 0.1256 0.8854 0.8715; 0.1285 0.8963 0.6247; 0.1180 0.8963 0.3782; 0.1343 0.8873 0.1316; 0.1827 0.6552 0.8237; 0.0669 0.6597 0.5706; 0.1852 0.6599 0.3219; 0.0714 0.6472 0.0802; 0.1236 0.3929 0.8736; 0.1308 0.3950 0.6230; 0.1166 0.4001 0.3746; 0.1302 0.3562 0.1190; 0.1724 0.1522 0.8350; 0.0640 0.1637 0.5633; 0.1808 0.1599 0.3149"}}, "notes_on_the_results": {"doubts": ["The methods disagree widely on the polar phase's e33, in C/m²: from -0.96 to -0.58."]}, "run_times": ["one phase's search with PET-MAD, and its r²SCAN+rVV10 relaxations in our DFT code, 3 runs (95 atoms): 472 to 673 s each on 4 vCPUs (AMD EPYC).", "one phase's search with PET-MAD, and its r²SCAN+rVV10 relaxations in our DFT code, 3 runs (95 atoms): 590 to 1,316 s each on 8 vCPUs (AMD EPYC).", "one phase's r²SCAN+rVV10 relaxations in our DFT code as a clamped film, with starts and steps from PET-MAD, 3 runs (95 atoms): 219 to 447 s each on 8 vCPUs (AMD EPYC).", "r²SCAN+rVV10 relaxations and responses to fields and strains, for 3 phases, in our DFT code (95 atoms): 3,737 s on 16 vCPUs (AMD EPYC).", "the phases relaxed again in r²SCAN, in our DFT code, with steps from PET-MAD (95 atoms): 384 s on 8 vCPUs (AMD EPYC).", "r²SCAN relaxations and responses to fields and strains, for 3 phases, in our DFT code (95 atoms): 1,367 s on 16 vCPUs (AMD EPYC).", "the phases relaxed again in PBEsol, in our DFT code, with steps from PET-MAD (95 atoms): 183 s on 8 vCPUs (AMD EPYC).", "PBEsol relaxations and responses to fields and strains, for 3 phases, in our DFT code (95 atoms): 1,473 s on 16 vCPUs (AMD EPYC).", "the phases relaxed again in LDA, in our DFT code, with steps from PET-MAD (95 atoms): 208 s on 8 vCPUs (AMD EPYC).", "LDA relaxations and responses to fields and strains, for 3 phases, in our DFT code (95 atoms): 1,691 s on 16 vCPUs (AMD EPYC).", "HSE06 single points in our DFT code, with a search for lower electronic states (95 atoms): 27 s on one H200."]}